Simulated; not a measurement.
{"formula": "La2MgAg3Sn4", "space_group": "P-4m2", "property": "Bader charges", "method": {"name": "r²SCAN, with Bader's analysis of the density", "program": "our DFT code", "known_error": "In our tests on over 100 crystals, our DFT code's and VASP's mean charges of an element differed by 0.01 e in the median, and by about 0.3 e at most, in perchlorates, where our DFT code's match a calculation with all the electrons."}, "notes": ["Sites are numbered by element in the order of the structure's list, and are given only where an element's atoms differ by 0.05 e or more.", "A Bader charge is not an oxidation state: in a salt it's usually smaller, and in an alloy it also counts how the atoms share the space.", "Our own script averages the atoms' charges, and gives any maximum of the density on a bond between two like atoms of a non-metal or metalloid to those atoms.", "Electrons between the atoms, as in an electride, count as an atom's unless the density has a maximum there.", "The values leave out spin–orbit coupling."], "structure": {"cell": {"a": 4.559, "c": 12.048}, "sites": [["La", "2g", 0, 0.5, 0.2519], ["Mg", "1a", 0, 0, 0], ["Ag", "1b", 0.5, 0.5, 0], ["Ag", "2g", 0, 0.5, 0.6378], ["Sn", "1c", 0.5, 0.5, 0.5], ["Sn", "1d", 0, 0, 0.5], ["Sn", "2g", 0, 0.5, 0.8582]], "relaxed_in": "r²SCAN", "starting_structure": "a calculated one from the Alexandria database"}, "values": {"mean_charges_e": {"La": 1.54, "Mg": 1.52, "Ag": -0.63, "Sn": -0.68}, "charges_of_unlike_sites_e": {"Sn1": -0.14, "Sn2": -0.14, "Sn3": -1.21}, "mean_basin_volumes_Å3": {"La": 25.4, "Mg": 7.2, "Ag": 23.8, "Sn": 30.3}}, "ground_state": {"method": "r²SCAN", "program": "our DFT code", "energy_above_hull_meV_per_atom": 21, "magnetic_order": "none"}, "run_times": {"this_property": ["Our DFT code, r²SCAN single point with Bader charges (10 atoms, 384 k-points): 40 s on 4 vCPUs (AMD EPYC)."]}}